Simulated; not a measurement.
{"formula": "ScAg2", "space_group": "I4/mmm", "property": "relaxed structure and ground state", "method": {"name": "r²SCAN", "program": "dft", "in_general": "The crystal is relaxed with density functional theory in a plane-wave PAW code, using r²SCAN, a meta-GGA functional, with spin. DFT starts from a learned potential's guess (PET-MAD or PET-OMat) where that lies near the starting structure, and from the starting structure too where the guess goes far. A few collinear magnetic orders are tried wherever a moment survives, and the relaxation keeps the starting symmetry unless such an order lowers it. All this is at 0 K, for perfectly ordered crystals, without zero-point energy, spin–orbit coupling, a Hubbard U or long-range dispersion forces."}, "values": {"volume_Å3_per_atom": 18.55, "density_g_per_cm3": 7.78, "formation_energy_eV_per_atom": -0.292, "cohesive_energy_eV_per_atom": 3.55, "band_gap_eV": 0.0, "magnetic_order": "none"}, "structure": {"cell": {"a": 3.535, "c": 8.911}, "sites": [["Sc", "2a", 0, 0, 0], ["Ag", "4e", 0, 0, 0.3331]], "relaxed_in": "r²SCAN", "starting_structure": "a calculated one from the Materials Project", "before_relaxation": {"space_group": "I4/mmm", "cell": {"a": 3.538, "c": 8.926}, "sites": [["Sc", "2a", 0, 0, 0], ["Ag", "4e", 0, 0, 0.3334]]}}, "notes_on_the_results": {"notes": ["Relaxed ScAg₂: space group I4/mmm, 3 atoms in the primitive cell, 18.55 Å³ per atom, 7.78 g/cm³", "Neighbours: Sc has 10 Ag (8 at 2.91 and 2 at 2.97 Å) and 4 Sc at 3.53 Å. Ag has 5 Ag (4 at 2.91 and 1 at 2.97 Å) and 5 Sc (4 at 2.91 and 1 at 2.97 Å).", "Formation energy: −0.292 eV per atom, from hcp Sc (space group P6_3/mmc, ferromagnetic in r²SCAN, unlike the real metal; the moments lower it by about 40 meV per atom) and fcc Ag (space group Fm-3m).", "Magnetism: no moments. No lower state came from starting with parallel or opposed spins.", "Band gap (r²SCAN): none, so it is a metal. The density of states at the Fermi level, averaged over about 0.1 eV, is 0.37 per eV per atom."]}, "run_times": {"this_calculation": ["r²SCAN single point, 8 runs: from 6 s (3 atoms, 147 k-points, spin-polarised) to 15 s (6 atoms, 288 k-points, spin-polarised, light settings) on 4 vCPUs (AMD EPYC), summing to 70 s.", "r²SCAN relaxation (3 atoms, 864 k-points, 6 steps): 8 s on 4 vCPUs (AMD EPYC).", "r²SCAN relaxation (3 atoms, 4,000 k-points, 5 steps): 8 s on 16 vCPUs (AMD EPYC).", "r²SCAN single point with band energies (3 atoms, 864 k-points, bands at 348 k-points): 9 s on 4 vCPUs (AMD EPYC).", "Together these used 7.9 vCPU-minutes."]}}